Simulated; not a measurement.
{"formula": "Ag2PbSnF8", "space_group": "P2/m", "property": "spin–orbit splittings at the band edges", "method": {"name": "r²SCAN with spin–orbit coupling", "program": "dft", "known_error": "In our tests on 11 semiconductors with no atom heavier than tellurium, r²SCAN's split-off energies were typically 5% under the measured ones (in Carrier and Wei, arXiv:cond-mat/0403409), while its gaps are usually too narrow, and its spin splittings have had only one test against measurement (Sakano et al., arXiv:1205.3005)."}, "notes": ["The bands, and so the gap, were made self-consistent with spin–orbit coupling, with no atom moved.", "The crystal has an inversion, which with time reversal keeps every level twofold, so no band's spins are split.", "Coordinates of k are in the reciprocal axes of the conventional cell.", "The remaining notes are on the crystal's structure and ground state.", "r²SCAN puts Cu's and Ag's filled d levels too high, so such a compound's gap is typically 1 to 2 eV too narrow, and can close."], "structure": {"cell": {"a": 4.304, "b": 7.649, "c": 5.604, "beta": 97.29}, "sites": [["Ag", "2i", 0, 0.2471, 0], ["Pb", "1g", 0.5, 0, 0.5], ["Sn", "1h", 0.5, 0.5, 0.5], ["F", "2m", -0.0177, 0, 0.2557], ["F", "2n", 0.0983, 0.5, 0.2877], ["F", "4o", 0.4043, 0.3014, 0.7106]], "relaxed_in": "r²SCAN", "starting_structure": "a calculated one from the Alexandria database"}, "values": {"r²SCAN_gap_without_the_coupling_eV": 2.28, "r²SCAN_gap_with_the_coupling_eV": 2.18, "valence_top_at": "Γ", "conduction_bottom_at": "zone-boundary point k = (0, 0.5, 0)", "valence_spin_splitting_meV": 0, "valence_spin_splitting_coefficient_α_eV_Å": 0, "conduction_spin_splitting_meV": 0, "conduction_spin_splitting_coefficient_α_eV_Å": 0}, "ground_state": {"method": "r²SCAN", "program": "dft", "energy_above_hull_meV_per_atom": 42, "magnetic_order": "none"}, "notes_on_the_results": {"notes": ["Without the coupling, neither edge is a threefold level that lies clear of the other bands, so no split-off energy is given."]}, "run_times": {"this_property": ["r²SCAN+SOC single point with band energies (12 atoms, 48 k-points, with a search for the band edges over many further k-points): 10 s on 16 vCPUs (Intel Xeon)."]}}